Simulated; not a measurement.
{"formula": "Pd5Cu4Al", "space_group": "P4/mmm", "property": "Bader charges", "method": {"name": "r²SCAN, with Bader's analysis of the density", "program": "our DFT code", "known_error": "In our tests on over 100 crystals, our DFT code's and VASP's mean charges of an element differed by 0.01 e in the median, and by about 0.3 e at most, in perchlorates, where our DFT code's match a calculation with all the electrons."}, "notes": ["Sites are numbered by element in the order of the structure's list, and are given only where an element's atoms differ by 0.05 e or more.", "A Bader charge is not an oxidation state: in a salt it's usually smaller, and in an alloy it also counts how the atoms share the space.", "Our own script averages the atoms' charges, and gives any maximum of the density on a bond between two like atoms of a non-metal or metalloid to those atoms.", "Electrons between the atoms, as in an electride, count as an atom's unless the density has a maximum there."], "structure": {"cell": {"a": 3.014, "c": 14.69}, "sites": [["Pd", "1a", 0, 0, 0], ["Pd", "2g", 0, 0, 0.1994], ["Pd", "2g", 0, 0, 0.4011], ["Cu", "2h", 0.5, 0.5, 0.0991], ["Cu", "2h", 0.5, 0.5, 0.2961], ["Al", "1d", 0.5, 0.5, 0.5]], "relaxed_in": "r²SCAN", "starting_structure": "a calculated one from the Alexandria database"}, "values": {"mean_charges_e": {"Pd": -0.58, "Cu": 0.23, "Al": 1.99}, "charges_of_unlike_sites_e": {"Pd1": -0.26, "Pd2": -0.27, "Pd3": -1.05}, "mean_basin_volumes_Å3": {"Pd": 16.8, "Cu": 11.0, "Al": 5.7}}, "ground_state": {"method": "r²SCAN", "program": "our DFT code", "energy_above_hull_meV_per_atom": 33, "magnetic_order": "none"}, "run_times": {"this_property": ["Our DFT code, r²SCAN single point with Bader charges (10 atoms, 676 k-points): 30 s on 4 vCPUs (AMD EPYC)."]}}